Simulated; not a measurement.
{"formula": "Cu3Ti4O12", "space_group": "Im-3", "property": "electric field gradients and quadrupole couplings", "method": {"name": "r²SCAN", "program": "dft", "known_error": "In our tests on 74 crystals, none a known magnet or with a U, 83 quadrupole couplings lay typically 10% from the measured ones, but small ones can be far off, and in four salts with nearly degenerate d orbitals Fe's Mössbauer splittings were mostly 1.6 to 3 times too large."}, "notes": ["The gradients are for atoms at rest. Vzz is the tensor's principal value of largest size. A coupling is the size of eQVzz/h, for the isotope's tabulated quadrupole moment Q (Stone, IAEA, INDC(NDS)-0833, 2021).", "The gradients are those of the magnetic state, whose order, uneven filling of the orbitals or slight distortion can give a site a gradient or an asymmetry that the structure's symmetry forbids. Where it makes a site's atoms differ, the largest is given. An NQR line leaves out the hyperfine field of that order, which would split it.", "The remaining notes are on the crystal's structure and ground state.", "Without a U, r²SCAN can turn an insulating oxide or halide with moments into a metal.", "r²SCAN can give a metal moments that are too large, or that the real one lacks, and can choose the wrong order."], "caution": "Some of these results are doubtful; see the notes after them.", "structure": {"cell": {"a": 7.312}, "sites": [["Cu", "6b", 0, 0.5, 0.5], ["Ti", "8c", 0.25, 0.25, 0.25], ["O", "24g", 0, 0.177, 0.3163]], "relaxed_in": "r²SCAN", "starting_structure": "a calculated one from the Materials Project"}, "values": {"sites": {"Cu": {"Vzz_1e21_V_per_m2": -14.0, "asymmetry": 0.01, "Vzz_axis": "along ⟨100⟩", "isotope": "63Cu", "quadrupole_coupling_size_MHz": 74.4, "highest_NQR_line_MHz": 37.2}, "Ti": {"Vzz_1e21_V_per_m2": 0.9, "asymmetry": 0.0, "isotope": "49Ti", "quadrupole_coupling_size_MHz": 5.36, "highest_NQR_line_MHz": 1.15}, "O": {"Vzz_1e21_V_per_m2": 7.61, "asymmetry": 0.65, "isotope": "17O", "quadrupole_coupling_size_MHz": 4.71, "highest_NQR_line_MHz": 1.32}}}, "ground_state": {"method": "r²SCAN", "program": "dft", "energy_above_hull_meV_per_atom": 62, "magnetic_order": "ferromagnetic", "kind_of_order_is_decided_in_this_method": false}, "notes_on_the_results": {"notes": ["Among the atoms of Cu, Vzz lies along 3 different directions.", "By Löwdin's projections, Cu's d orbitals hold 9.19 electrons, and dxy + dx²−y² − (dxz + dyz)/2 − dz² is −0.69, with z along the axis of Vzz. These counts move charge from anions to cations, so they compare only between sites with like neighbours, and to about 0.03 electron. A positive imbalance makes Vzz more positive, but uneven p orbitals, which aren't counted, often outweigh it.", "At Ti and O, a coarser mesh of k-points may change the gradient by up to a quarter, or by 0.04 × 10²¹ V/m² where it is small.", "The remaining notes are on the crystal's structure and ground state.", "The magnetic order is undecided, since the lowest states are too close to rank with confidence."]}, "run_times": {"this_property": ["r²SCAN single point with electric field gradients, 2 runs (19 atoms, spin-polarised): 20 s (8×8×8 k-mesh) and 23 s (864 k-points) on 16 vCPUs (AMD EPYC).", "r²SCAN single point (19 atoms, 8×8×8 k-mesh, spin-polarised): 23 s on 16 vCPUs (AMD EPYC).", "Together these used 18 vCPU-minutes."]}}